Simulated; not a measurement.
{"formula": "AgCu2PS4", "space_group": "Pmn2_1", "property": "point defect", "of": {"defect": "Zn on Cu's site"}, "method": {"name": "r²SCAN supercell at one k-point, searched from several starting structures in PBEsol, corrected for its size, and set against HSE06's band edges", "program": "VASP 6.6.1, with our DFT code for the band edges and the permittivity, and pydefect 0.10.1 for the correction", "known_error": "Twenty donors' levels were 0.15 eV from measured ones on average, but the seven deeper than 0.1 eV were 0.4 off and the worst 1.4; formation energies were 0.5 eV off for Schottky and Frenkel pairs, nearly all in halides, and a like calculation of neutral oxygen vacancies was 0.8 eV off."}, "notes": ["Charges from +1 to −1 were calculated, in a supercell of 64 atoms whose images lie 11.6 Å apart. There, at one mean-value k-point, away from Γ, VASP relaxed ten defect structures with PBEsol, and then, with r²SCAN, the best at each charge that the defect held. A relaxation stops, often at its first step in the second functional, once it is predicted to gain under 4 meV more in the first or 8 meV in the second, and that gain is counted. One that runs out of steps may have up to 50 meV left. The size correction (after Kumagai and Oba) uses a static permittivity of 9.3 to 9.8 by axis.", "The remaining notes are on the crystal's structure and ground state.", "r²SCAN puts Cu's and Ag's filled d levels too high, so such a compound's gap is typically 0.6 to 1.1 eV too narrow, and can close."], "caution": "Some of these results are doubtful; see the notes after them.", "structure": {"cell": {"a": 7.634, "b": 6.267, "c": 6.176}, "sites": [["Ag", "2a", 0, 0.1481, 0], ["Cu", "4b", 0.2486, 0.3189, 0.501], ["P", "2a", 0, 0.813, 0.5087], ["S", "2a", 0, 0.1344, 0.5936], ["S", "2a", 0, 0.7789, 0.1741], ["S", "4b", 0.2204, 0.6624, 0.6334]], "relaxed_in": "r²SCAN", "starting_structure": "a calculated one from the Materials Project"}, "values": {"host_band_gap_eV": 2.42, "stable_charges": null, "transition_levels": [{"charges": "+1/0", "above_valence_band_eV": null, "below_conduction_band_eV": null}, {"charges": "0/-1", "above_valence_band_eV": null, "below_conduction_band_eV": null}], "formation_energy_with_fermi_level_at_valence_band_top_eV": {"+1": -0.06, "0": null, "-1": 3.72}, "formation_energy_with_fermi_level_in_mid_gap_eV": null, "growth_for_these_energies": {"favours_the_defect": "most", "chemical_potentials_from_elements_at_0_K_eV": {"Zn": -1.58, "Cu": -0.46}, "in_equilibrium_with": ["solid Cu₂P₇ from the Materials Project", "solid ZnS from the Materials Project", "solid Ag₂PS₃ from the Materials Project", "solid CuZnPS₄ from our own calculations"]}, "unpaired_electrons": {"+1": 0, "0": 1, "-1": 0}}, "ground_state": {"method": "r²SCAN", "program": "our DFT code", "energy_above_hull_meV_per_atom": 0, "magnetic_order": "none"}, "notes_on_the_results": {"notes": ["Aligned by the mean electrostatic potential, HSE06's valence-band top lies 0.68 eV below r²SCAN's, and its conduction-band bottom 0.20 eV above r²SCAN's, whose gap is 1.53 eV with the supercell's settings. Unless it is said below, a deep level stays put while those edges move, so its depth changes by that edge's shift.", "The charges' crossing (+1/−1) lies 1.89 eV above the valence-band top.", "At a charge of +1, it has 4 S at 2.34 to 2.38 Å, where Cu had 4 S at 2.28 to 2.31 Å. At a charge of −1, it has 4 S at 2.18 to 2.42 Å, where Cu had 4 S at 2.28 to 2.31 Å, and one S atom has moved 0.8 Å off its site. At a charge of 0 the defect has the localised electron. 22% of its orbital is on one S, with 21% on one P and 14% in all on two more S nearby. The first S's bond to P, of 2.11 Å, lengthens by 0.34 Å, its bond to Cu, of 2.29 Å, shortens by 0.07 Å, its bond to Zn, of 2.34 Å, shortens by 0.12 Å, and its bond to Ag, of 2.55 Å, shortens by 0.07 Å. The S moves 0.28 Å relative to those neighbours.", "The following capture's numbers are only for information, and aren't settled, since the energy of one of its two charges isn't. At a charge of 0 the defect can capture a hole from the valence-band top, which frees 1.76 eV. The atoms then move, by 4.0 amu^½ Å in mass-weighted distance, and give 0.58 eV to phonons, so the emission peaks at 1.18 eV. By the forces that set off that motion, the phonons' mean energy is 27 meV, and so the Huang–Rhys factor is 22. That makes the band 0.30 eV wide at half its height in the cold, and 0.43 eV at 300 K. The two states' parabolas cross 0.60 eV up, which is the classical barrier to capture without light. Any error in HSE06's gap passes into these energies.", "At a charge of 0 the electron is loosely trapped. In our tests such ones came out up to 1.1 eV deeper than in HSE06, so that charge's energy and levels aren't settled. That charge may be the lowest in mid-gap, so the energy there isn't settled.", "These numbers aren't settled, and are only for information. The charges that came out stable are +1, 0 and −1. With the Fermi level at the valence-band top, the formation energy came out at 1.70 eV at a charge of 0. A localised carrier's energy is from an orbital of the distorted cell without it, and moves with its band edge from r²SCAN to HSE06. Counted from the valence-band top, the runs put the level (+1/0) at 1.76 eV and the level (0/−1) at 2.02 eV. In mid-gap the formation energy came out at 1.15 eV.", "With the Fermi level less than 0.06 eV above the valence-band top its energy is below zero, so it would form until it had pushed the Fermi level back.", "Only the nearest neighbours are listed, so longer bonds may be left out. HSE06 often makes so wide a gap too narrow, by a few tenths of an eV or, in the widest, by over 2 eV, so levels may lie further from one edge or both than is given, and one just inside the true gap may be missed. The edges' error also passes into the formation energies of charged states, and of those with a shallow or localised carrier."]}, "run_times": {"this_property": ["Our DFT code, r²SCAN single point (16 atoms, 36 k-points): 14 s on 4 vCPUs (AMD EPYC).", "Our DFT code, HSE06 single point with band energies (16 atoms, 36 k-points, bands at 4 k-points): 96 s on 16 vCPUs (AMD EPYC).", "Our DFT code, r²SCAN single point with band energies (16 atoms, 64 k-points, bands at 4 k-points): 18 s on 4 vCPUs (AMD EPYC).", "Our DFT code, r²SCAN DFPT Γ-point phonons, permittivity and Born charges with their ground state (16 atoms, 54 k-points, 54-point k-mesh for the density and further k-points of its own for the field's response): 81 s on 16 vCPUs (AMD EPYC).", "pydefect, finite-size charge corrections, 17 runs: 2 to 3 s each on 4 vCPUs (Intel Xeon), summing to 37 s.", "Its runs, timed or not, include those on the perfect crystal, and any on an element, but not those behind its hull of competing phases."]}}